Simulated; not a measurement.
{"formula": "Ba2Pt4In3Sb", "space_group": "P-4m2", "property": "optical response and colour of a metal", "method": {"name": "r²SCAN", "program": "dft", "known_error": "In our tests on 21 metals, its reflectance near 633 nm missed the measured one by 4 percentage points in the median, but by 19 to 28 in copper, TiN and AuAl₂, and in an earlier test by 38 in VN."}, "notes": ["The spectrum is that of independent particles, without local fields or spin–orbit coupling. The free electrons' damping isn't calculated, but taken as 0.1 eV. The transitions between bands are smeared by 0.1 eV, and their lifetimes, which would smooth peaks and dips, are left out.", "A reflectance is a flat surface's at normal incidence, and the colour is that of its mirror reflection in daylight. They and ε are means over polarisations. The film is free-standing and has that mean ε, and the sunlight is AM1.5G. The sphere is far smaller than the wavelength, and a value for a range is a mean over photon energy.", "The lowest plasmon is taken as the first energy at which ε₁ rises through zero with an ε₂ under 2, or under 5 if that zero is sharp. The strongest peak of energy loss can lie far higher. Over 8 eV ε₁ often grazes zero, so the plasmon can be many eV wide, and another zero could have counted. Its energy hasn't been tested against measurement."], "structure": {"cell": {"a": 4.835, "c": 10.458}, "sites": [["Ba", "2g", 0, 0.5, 0.2394], ["Pt", "1a", 0, 0, 0], ["Pt", "1b", 0.5, 0.5, 0], ["Pt", "2g", 0, 0.5, 0.6192], ["In", "1c", 0.5, 0.5, 0.5], ["In", "2g", 0, 0.5, 0.8797], ["Sb", "1d", 0, 0, 0.5]], "relaxed_in": "r²SCAN", "starting_structure": "a calculated one from the Alexandria database"}, "values": {"unscreened_plasma_energy_of_free_electrons_eV": 3.8, "least_unscreened_plasma_energy_over_polarisations_eV": 2.09, "polarisation_of_plasmon_and_onset": "across c", "lowest_plasmon_eV": 10.65, "interband_onset_eV": null, "reflectance_percent": {"450 nm": 47, "550 nm": 61, "633 nm": 65, "650 nm": 65}, "permittivity_at_633_nm": {"ε1": -10, "ε2": 15}, "interband_ε2": {"0.5 eV": 68, "0.75 eV": 33, "1 eV": 35, "1.25 eV": 33, "1.5 eV": 29, "2 eV": 14, "3 eV": 6.5, "5 eV": 6.6}, "plasmonic_quality_−ε1/ε2_at_633_nm": 0.67, "colour_CIELAB": {"L*": 82, "a*": 0, "b*": 14, "C*": 14}, "sunlight_absorbed_by_an_opaque_piece_percent": 38, "daylight_through_a_10_nm_film_percent": 36, "width_of_hyperbolic_range_eV": 0.0, "absorption_of_a_small_sphere_in_water_um2_per_um3": {"400 to 700 nm": 27, "700 to 1350 nm": 4.6}, "mean_interband_ε2_from_800_to_2500_nm": 37}, "ground_state": {"method": "r²SCAN", "program": "dft", "energy_above_hull_meV_per_atom": 23, "magnetic_order": "none"}, "notes_on_the_results": {"notes": ["The free electrons' plasma energy is 3.80 eV (4.4 across c and 2.1 along c). The plasmon is given for light polarised across c, where the crystal conducts best. That polarisation's ε₁ first rises through zero at 4.24 eV, but with an ε₂ of 5.0 that is too damped to count as a plasmon. With such a loss a zero counts only if its width is under a fifth of its energy, and this one's width is 3.18 eV. The lowest zero that is sharp, or has little loss, is the plasmon at 10.65 eV.", "Up to 8 eV, the mean ε₂ of the transitions between bands has a local peak of 7.8 at 5.3 eV. For light polarised across c, the ε₂ of the transitions between bands is already over 1 at 0.3 eV, the lowest energy that is looked at, so no onset is given. A clear window, in which it stays under 1 just above the plasmon, is looked for only where the plasmon lies under 5 eV.", "At 633 nm, depending on the polarisation, it reflects 68% across c and 59% along c, a contrast of 9 points.", "The absorption of a small sphere of it in water has no strong, clear peak between 0.5 and 5 eV, but rises to 55 μm² per μm³ by 5 eV. The sphere's plasmon needs ε₁ near −3.5 and a small ε₂.", "From 2.85 eV to 4.24 eV, ε₁ is negative for one polarisation and positive for another, and that is the widest of several such stretches. But to count as hyperbolic it has to be larger in size than ε₂ in both, and no such range is 0.05 eV wide. Within that stretch it comes nearest at 3.08 eV, where ε is −2.5 + 7.0i across c and 2.1 + 5.9i along c."]}, "run_times": {"this_property": ["r²SCAN single point with independent-particle optics (10 atoms, 294 k-points, 147-point k-mesh for the optics, 175 bands, k·p interpolation between the k-points): 2.3 min on 4 vCPUs (AMD EPYC)."]}}